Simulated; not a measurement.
{"formula": "Be2Sn2AsP3", "space_group": "C2", "property": "electronic permittivity and Born charges", "method": {"name": "HSE06 perturbation theory, with the ions held, on the structure from r²SCAN", "program": "dft", "known_error": "In our tests of HSE06 on 19 crystals without moments, the electronic permittivity was typically 2% from the measured one, and at worst 35% too low."}, "notes": ["Those differ slightly, which adds to the error of any difference between the runs, and can by itself fail a check.", "The indices and the reflectance, at normal incidence, hold well below the gap and above the vibrations, and the polarisability is by Clausius and Mossotti's relation. A single permittivity is a mean over directions, and the single index and the reflectance follow from the mean electronic permittivity. The principal indices are listed lowest first, and the birefringence is their spread.", "Tensors have x along a and y in the plane of a and b, and a Born tensor is that of the atom at its site's listed position, with a row for each direction of the field. An element's sites are numbered in the structure's order.", "The structure's stability wasn't tested in HSE06.", "The values leave out spin–orbit coupling."], "caution": "Some of these results are doubtful; see the notes after them.", "values": {"electronic_permittivity": 9.78, "refractive_index": 3.13, "principal_refractive_indices": [3.067, 3.153, 3.161], "birefringence": 0.094, "reflectance_below_the_gap": 0.266, "electronic_polarisability_Å3_per_formula_unit": 29.1, "electronic_permittivity_tensor": [[9.44, 0, -0.13], [0, 9.94, 0], [-0.13, 0, 9.96]], "born_charges_e": [{"site": "Be", "mean": 1.18, "tensor": [[1.25, -0.19, 0.09], [0.15, 1.1, -0.35], [0.09, 0.34, 1.18]]}, {"site": "Sn", "mean": 2.42, "tensor": [[2.5, 0.19, 0.04], [-0.24, 2.37, 0.45], [0.08, -0.41, 2.38]]}, {"site": "As", "mean": -1.53, "tensor": [[-1.36, 0, -0.32], [0, -1.33, 0], [-0.16, 0, -1.91]]}, {"site": "P1", "mean": -1.91, "tensor": [[-2.22, 0, 0.16], [0, -1.71, 0], [-0.05, 0, -1.8]]}, {"site": "P2", "mean": -1.88, "tensor": [[-1.96, -0.28, -0.05], [-0.2, -1.96, -0.11], [-0.06, -0.13, -1.7]]}]}, "structure": {"cell": {"a": 12.241, "b": 5.459, "c": 5.459, "beta": 116.31}, "sites": [["Be", "4c", 0.1285, 0, 0.3872], ["Sn", "4c", 0.1259, 0.5118, 0.872], ["As", "2a", 0, 0.2001, 0], ["P", "2b", 0, 0.8081, 0.5], ["P", "4c", 0.2499, 0.2562, 0.7005]], "relaxed_in": "r²SCAN", "starting_structure": "a calculated one from the Open Quantum Materials Database"}, "ground_state": {"method": "r²SCAN", "program": "dft", "energy_above_hull_meV_per_atom": 6, "magnetic_order": "none"}, "notes_on_the_results": {"notes": ["The field's k-mesh was a little too coarse. So HSE06's response is corrected by two thirds of the change that r²SCAN shows from that mesh to a converged one, since HSE06's electronic permittivity changed by about that share in our tests. Uncorrected, the mean electronic permittivity is 9.70.", "Where the gap without exact exchange is narrow or closed, as it is here, HSE06's electronic permittivity can be far off.", "The remaining notes are on the crystal's structure and ground state.", "At its size, the gap in r²SCAN is typically 20 to 40% too narrow, by our tests, and can be under half the real one."]}, "run_times": {"this_property": ["HSE06 single point (8 atoms, 48 k-points): 16 s on 16 vCPUs (AMD EPYC).", "HSE06 DFPT permittivity and Born charges with their ground state (8 atoms, 48 k-points): 11 min on 16 vCPUs (AMD EPYC).", "HSE06 DFPT permittivity and Born charges with their ground state (8 atoms, 240 k-points): 25 min on 32 vCPUs (AMD EPYC).", "r²SCAN DFPT permittivity and Born charges with their ground state, 2 runs (8 atoms): 26 s (48 k-points) and 90 s (240 k-points) on 16 vCPUs (AMD EPYC).", "r²SCAN DFPT permittivity and Born charges with their ground state (8 atoms, 128 k-points, 432-point k-mesh for the density and further k-points of its own for the field's response): 44 s on 16 vCPUs (AMD EPYC).", "Together these used 17 vCPU-hours."]}}